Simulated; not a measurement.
{"formula": "Cd4Se3S", "space_group": "Pmn2_1", "property": "band gap under pressure", "method": {"name": "r²SCAN+rVV10, from cells of slightly less and more volume with the shape and atoms relaxed, at 0 K", "program": "dft", "known_error": "In our tests of r²SCAN on nine mostly stiff crystals without moments, the gap's dE/d ln V was on average 1.0 eV from the measured one and its dE/dP 7 meV per GPa, though a soft crystal's error per GPa can be many times that."}, "notes": ["The remaining notes are on the crystal's structure and ground state.", "The gap in r²SCAN+rVV10 is typically 20 to 30% too narrow, by our tests."], "values": {"gap_slope_with_pressure_meV_per_GPa": 41.7, "gap_slope_with_log_volume_eV": -2.34, "least_direct_gap_slope_with_log_volume_eV": -2.34, "hydrostatic_bulk_modulus_GPa": 56.1}, "structure": {"cell": {"a": 8.544, "b": 7.399, "c": 6.966}, "sites": [["Cd", "2a", 0, 0.1551, 0], ["Cd", "2a", 0, 0.83, 0.4846], ["Cd", "4b", 0.2437, 0.6707, 0.0009], ["Se", "2a", 0, 0.1633, 0.6203], ["Se", "4b", 0.2491, 0.3324, 0.1211], ["S", "2a", 0, 0.8316, 0.1202]], "relaxed_in": "r²SCAN+rVV10", "starting_structure": "a calculated one from the Alexandria database"}, "ground_state": {"method": "r²SCAN+rVV10", "program": "dft", "energy_above_hull_meV_per_atom": 2, "band_gap_eV": 1.2, "magnetic_order": "none"}, "notes_on_the_results": {"notes": ["With 2% less and more volume (steps of 0.02 in ln V), and the shape and atoms relaxed, the pressure changes by +1.17 and −1.07 GPa, which is a bulk modulus of 56.1 GPa. Each 1% of volume changes a by 0.34%, b by 0.34% and c by 0.32%.", "The r²SCAN+rVV10 gap changes by +46 meV when squeezed and by −47 meV when stretched, so dE/d ln V is −2.34 eV and dE/dP is 41.7 meV per GPa.", "The gap stays direct, so the least direct gap has nearly the same slope."]}, "run_times": {"this_property": ["r²SCAN+rVV10 relaxation in a fixed cell, 8 runs (16 atoms, 96 k-points): from 19 s (1 step) to 48 s (4 steps) on 16 vCPUs (AMD EPYC), summing to 4.9 min.", "r²SCAN+rVV10 single point with band energies, 3 runs (16 atoms, 24 k-points, bands at 30 k-points): 15 to 22 s each on 16 vCPUs (AMD EPYC), summing to 54 s.", "Together these used 93 vCPU-minutes."]}}